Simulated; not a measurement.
{"formula": "VNiAl", "space_group": "Cmcm", "property": "optical response and colour of a metal", "method": {"name": "r²SCAN", "program": "dft", "known_error": "In our tests on 21 metals, its reflectance near 633 nm missed the measured one by 4 percentage points in the median, but by 19 to 28 in copper, TiN and AuAl₂, and in an earlier test by 38 in VN."}, "notes": ["The spectrum is that of independent particles, without local fields or spin–orbit coupling. The free electrons' damping isn't calculated, but taken as 0.1 eV. The transitions between bands are smeared by 0.1 eV, and their lifetimes, which would smooth peaks and dips, are left out.", "A reflectance is a flat surface's at normal incidence, and the colour is that of its mirror reflection in daylight. They and ε are means over polarisations. The film is free-standing and has that mean ε, and the sunlight is AM1.5G. The sphere is far smaller than the wavelength, and a value for a range is a mean over photon energy.", "These are the figures of the magnetic order that is given, and can change much with that order. The plasma energy and colour can be far off if the moments are false.", "The lowest plasmon is taken as the first energy at which ε₁ rises through zero with an ε₂ under 2, or under 5 if that zero is sharp. The strongest peak of energy loss can lie far higher. Over 8 eV ε₁ often grazes zero, so the plasmon can be many eV wide, and another zero could have counted. Its energy hasn't been tested against measurement.", "The remaining notes are on the crystal's structure and ground state.", "r²SCAN can give a metal moments that are too large, or that the real one lacks, and can choose the wrong order."], "values": {"unscreened_plasma_energy_of_free_electrons_eV": 3.56, "least_unscreened_plasma_energy_over_polarisations_eV": 3.07, "polarisation_of_plasmon_and_onset": "along a", "lowest_plasmon_eV": 17.63, "interband_onset_eV": null, "reflectance_percent": {"450 nm": 49, "550 nm": 54, "633 nm": 54, "650 nm": 54}, "permittivity_at_633_nm": {"ε1": 2.1, "ε2": 22}, "interband_ε2": {"0.5 eV": 62, "0.75 eV": 44, "1 eV": 39, "1.25 eV": 31, "1.5 eV": 23, "2 eV": 22, "3 eV": 17, "5 eV": 10}, "colour_CIELAB": {"L*": 78, "a*": -2, "b*": 4, "C*": 4}, "sunlight_absorbed_by_an_opaque_piece_percent": 43, "daylight_through_a_10_nm_film_percent": 21, "width_of_hyperbolic_range_eV": 0.0, "absorption_of_a_small_sphere_in_water_um2_per_um3": {"400 to 700 nm": 13, "700 to 1350 nm": 5.0}, "mean_interband_ε2_from_800_to_2500_nm": 38}, "structure": {"cell": {"a": 3.05, "b": 12.519, "c": 3.914}, "sites": [["V", "4c", 0, 0.2459, 0.25], ["Ni", "4c", 0, 0.5808, 0.25], ["Al", "4c", 0, 0.921, 0.25]], "relaxed_in": "r²SCAN", "starting_structure": "a calculated one from the Alexandria database"}, "ground_state": {"method": "r²SCAN", "program": "dft", "energy_above_hull_meV_per_atom": 29, "magnetic_order": "antiferromagnetic"}, "notes_on_the_results": {"notes": ["The free electrons' plasma energy is 3.56 eV (4.1 along a, 3.1 along b and 3.4 along c). The plasmon is given for light polarised along a, where the crystal conducts best. That polarisation's ε₁ first rises through zero at 2.79 eV, but with an ε₂ of 14 that is too damped to count as a plasmon. The lowest zero that is sharp, or has little loss, is the plasmon at 17.63 eV.", "For light polarised along a, the ε₂ of the transitions between bands is already over 1 at 0.3 eV, the lowest energy that is looked at, so no onset is given. A clear window, in which it stays under 1 just above the plasmon, is looked for only where the plasmon lies under 5 eV.", "At 633 nm, by axis, ε is −1.6 + 25i along a, 5.4 + 17i along b and 2.4 + 24i along c. Depending on the polarisation, it reflects 58% along a, 47% along b and 55% along c, a contrast of 11 points.", "The absorption of a small sphere of it in water has no strong, clear peak between 0.5 and 5 eV, but rises to 53 μm² per μm³ by 5 eV. The sphere's plasmon needs ε₁ near −3.5 and a small ε₂.", "From 0.61 eV to 2.78 eV, ε₁ is negative for one polarisation and positive for another, and that is the widest of several such stretches. But to count as hyperbolic it has to be larger in size than ε₂ in both, and no such range is 0.05 eV wide. Within that stretch it comes nearest at 2.23 eV, where ε is −6.3 + 23i along a, 5.1 + 19i along b and 2.7 + 21i along c."]}, "run_times": {"this_property": ["r²SCAN single point with independent-particle optics (6 atoms, 1,120 k-points, 45 empty bands, k·p interpolation between the k-points, spin-polarised): 66 min on 4 vCPUs (AMD EPYC)."]}}